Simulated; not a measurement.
{"formula": "LiBSe2", "space_group": "I-42d", "property": "spin–orbit splittings at the band edges", "method": {"name": "r²SCAN with spin–orbit coupling", "program": "dft", "known_error": "In our tests on 11 semiconductors with no atom heavier than tellurium, r²SCAN's split-off energies were typically 5% under the measured ones (in Carrier and Wei, arXiv:cond-mat/0403409), while its gaps are usually too narrow, and its spin splittings have had only one test against measurement (Sakano et al., arXiv:1205.3005)."}, "notes": ["The bands, and so the gap, were made self-consistent with spin–orbit coupling, with no atom moved.", "Coordinates of k are in the reciprocal axes of the conventional cell.", "The remaining notes are on the crystal's structure and ground state.", "The gap in r²SCAN is typically 20 to 30% too narrow, by our tests."], "caution": "Some of these results are doubtful; see the notes after them.", "structure": {"cell": {"a": 5.682, "c": 8.809}, "sites": [["Li", "4a", 0, 0, 0], ["B", "4b", 0, 0, 0.5], ["Se", "8d", 0.3167, 0.25, 0.125]], "relaxed_in": "r²SCAN", "starting_structure": "a calculated one, made by putting other elements into a structure from the Materials Project or the Crystallography Open Database and relaxing it with the learned potential PET-OMat"}, "values": {"r²SCAN_gap_without_the_coupling_eV": 2.42, "r²SCAN_gap_with_the_coupling_eV": 2.38, "valence_top_at": "near k = (0.02, 0, 0)", "conduction_bottom_at": "Γ", "valence_spin_splitting_meV": 11, "valence_spin_splitting_coefficient_α_eV_Å": 0.31, "conduction_spin_splitting_meV": 0, "conduction_spin_splitting_coefficient_α_eV_Å": "under 0.05"}, "ground_state": {"method": "r²SCAN", "program": "dft", "energy_above_hull_meV_per_atom": 9, "magnetic_order": "none"}, "notes_on_the_results": {"notes": ["Without the coupling, the valence edge at Γ has three levels within 702 meV. With it, the second pair of levels there lies 614 meV lower than the first, and the third 922 meV lower. The closest fit to one threefold level has a split-off energy of 403 meV. That doesn't count as a value, since levels so far apart may be unrelated, and fit by chance.", "Without the coupling, the conduction edge isn't a threefold level that lies clear of the other bands, so it gets no split-off energy.", "Spins at the valence edge: the band's two branches lie 11 meV apart. The edge lies 0.018 Å⁻¹ from Γ, where time reversal makes them meet, and 3.0 meV higher than the band there. Near Γ they part by 2αk, with a linear coefficient α of 0.31 eV Å across [0 0 1] and next to nothing along it. The spins turn the opposite way to k as k goes round the point, in Dresselhaus's pattern. Their component along any one axis makes up at most 50% of their squared length, with each direction of k weighted by its splitting squared. Rashba's pattern makes up 0% of the spins' squared length, with the same weights.", "Spins at the conduction edge: the band's two branches lie within 1 meV of each other. Near Γ they have no splitting that is linear in k, or one with a coefficient under 0.05 eV Å."]}, "run_times": {"this_property": ["r²SCAN+SOC single point with band energies (8 atoms, 75 k-points, with a search for the band edges over many further k-points): 42 s on 16 vCPUs (Intel Xeon)."]}}